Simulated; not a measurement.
{"formula": "La3ZrSb5", "space_group": "P6_3/mcm", "property": "surface energy and work function", "of": {"face": "(0 0 0 1)", "terminations": ["ZrSb (out of ZrSb2), with La3Sb3 at 1.59 Å beneath it as cut", "Sb (out of ZrSb2), with La3Sb3 at 1.59 Å beneath it as cut"]}, "method": {"name": "r²SCAN+rVV10 on a slab", "program": "dft", "known_error": "In our r²SCAN tests, work functions were 0.2 eV too low on average and up to 0.7 (37 faces of 16 crystals), and five elements' mean surface energies within 21% of measurement; compounds' are untested."}, "notes": ["The surface stress is rough: in our test on one face of a metal, it went from 0.8 to 1.9 N/m with the mesh and the thickness.", "The cut shares one plane's atoms unevenly between the two sides, and a face that ends in a whole plane can have very different values.", "The slab's two sides differ, so its energy and stress are their means, and any pair of numbers is in the order of the terminations.", "The slab is bare and stoichiometric. A learned potential (PET-OMat) chose its cut and starting positions, from which r²SCAN+rVV10 relaxed it, with its middle held. A reconstruction may have been missed, and no other thickness was tried.", "The values leave out spin–orbit coupling."], "structure": {"cell": {"a": 9.634, "c": 6.373}, "sites": [["La", "6g", 0.3829, 0, 0.25], ["Zr", "2b", 0, 0, 0], ["Sb", "4d", "1/3", "2/3", 0], ["Sb", "6g", 0.7414, 0, 0.25]], "relaxed_in": "r²SCAN+rVV10", "starting_structure": "a calculated one from the Materials Project", "slab": {"atoms": 36, "thickness_A": 12.7, "surface_cell": {"a": 9.63, "b": 9.63, "gamma": 120.0}}}, "values": {"mean_surface_energy_J_per_m2": 1.09, "work_function_eV": [3.34, 4.08], "mean_tensile_surface_stress_averaged_over_directions_N_per_m": 0.2, "outer_atoms_move_out_from_slab_middle_A": [{"Zr": -0.24, "Sb": -0.28}, {"Sb": -0.24}]}, "ground_state": {"method": "r²SCAN+rVV10", "program": "dft", "energy_above_hull_meV_per_atom": 0, "magnetic_order": "none"}, "notes_on_the_results": {"notes": ["The cut breaks 14.9 La–Sb (3.40 Å), 3.7 La–La (3.90 Å), 3.7 Zr–Sb (2.96 Å), 2.5 Sb–Sb (3.19 Å) and 1.2 Zr–Zr (3.19 Å) bonds per nm², for the two new faces together.", "Another cut of this face gives 1.09 J/m², as the mean of its two sides.", "Another cut of this face gives 1.08 J/m²."]}, "run_times": {"this_property": ["The learned potential PET-OMat, first guess at the structure, which DFT may not use (18 atoms): 11 s on 4 vCPUs (AMD EPYC).", "The learned potential PET-OMat, screening and relaxations of candidate slabs, 4 runs: from 63 s (at most 112 atoms, 1 face) to 4.7 min (at most 112 atoms, 11 faces) on 16 vCPUs, summing to 8.5 min.", "r²SCAN+rVV10 relaxation in a fixed cell, 5 runs (cell with vacuum): from 38 s (36 atoms, 16 k-points, 6 steps) to 7.1 min (72 atoms, 12 k-points, 6 steps) on 16 vCPUs, summing to 10 min.", "r²SCAN+rVV10 single point, 7 runs: from 21 s (18 atoms, 396 k-points) to 4.0 min (72 atoms, 24 k-points, cell with vacuum) on 16 vCPUs, summing to 11 min.", "r²SCAN+rVV10 single point, 2 runs (18 atoms): 5.8 min (432 k-points) and 6.6 min (504 k-points) on 4 vCPUs (Intel Xeon).", "Together these used 8.8 vCPU-hours.", "These runs were for 5 cuts of its faces together."]}}